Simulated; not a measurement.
{"formula": "Th2N2Te", "space_group": "I4/mmm", "property": "spin–orbit splittings at the band edges", "method": {"name": "r²SCAN with spin–orbit coupling", "program": "dft", "known_error": "In our tests on 11 semiconductors with no atom heavier than tellurium, r²SCAN's split-off energies were typically 5% under the measured ones (in Carrier and Wei, arXiv:cond-mat/0403409), while its gaps are usually too narrow, and its spin splittings have had only one test against measurement (Sakano et al., arXiv:1205.3005)."}, "notes": ["The bands, and so the gap, were made self-consistent with spin–orbit coupling, with no atom moved.", "The crystal has an inversion, which with time reversal keeps every level twofold, so no band's spins are split.", "The remaining notes are on the crystal's structure and ground state.", "The gap in r²SCAN is typically 20 to 30% too narrow, by our tests.", "With spin–orbit coupling a gap in r²SCAN is usually too narrow, so it needn't be nearer the real one than the gap without."], "caution": "Some of these results are doubtful; see the notes after them.", "structure": {"cell": {"a": 4.103, "c": 13.177}, "sites": [["Th", "4e", 0, 0, 0.3364], ["N", "4d", 0, 0.5, 0.25], ["Te", "2a", 0, 0, 0]], "relaxed_in": "r²SCAN", "starting_structure": "a measured one from the Crystallography Open Database"}, "values": {"r²SCAN_gap_without_the_coupling_eV": 2.04, "r²SCAN_gap_with_the_coupling_eV": 1.76, "valence_top_at": "Γ", "conduction_bottom_at": "Γ", "valence_spin_splitting_meV": 0, "valence_spin_splitting_coefficient_α_eV_Å": 0, "conduction_spin_splitting_meV": 0, "conduction_spin_splitting_coefficient_α_eV_Å": 0}, "ground_state": {"method": "r²SCAN", "program": "dft", "energy_above_hull_meV_per_atom": 0, "magnetic_order": "none"}, "notes_on_the_results": {"notes": ["Without the coupling, the valence edge at Γ has three levels within 805 meV. With it, the second pair of levels there lies 397 meV lower than the first, and the third 1.23 eV lower. The closest fit to one threefold level has a split-off energy of 730 meV. That doesn't count as a value, since levels so far apart may be unrelated, and fit by chance.", "Without the coupling, the conduction edge isn't a threefold level that lies clear of the other bands, so it gets no split-off energy."]}, "run_times": {"this_property": ["r²SCAN+SOC single point with band energies (5 atoms, 100 k-points, with a search for the band edges over many further k-points): 5 s on 16 vCPUs (AMD EPYC)."]}}